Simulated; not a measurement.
{"material": "MgIr₂ on AlP(001)", "family": "metallic compounds on III–V and II–VI semiconductors", "design": {"semiconductor": "AlP", "face": "(001)", "contact": "MgIr2"}, "name": "MgIr₂ on AlP(001)", "semiconductor": "AlP", "semiconductor_face": "(001)", "contact": "MgIr2", "contact_structure": "relaxed from COD 7222586", "contact_space_group": "P6_3/mmc", "spin": "none, so any magnetic order is left out", "terminating_element": null, "segregated_element": null, "method": "Periodic cells of alternating semiconductor and contact, each with two interfaces and its own orientation of the contact, which takes the strain. The learned potential PET-MAD chose each cell's endings and arrangement. Our DFT code then relaxed all but the semiconductor's middle in r²SCAN (PAW, 480 eV). A barrier joins r²SCAN's Fermi level to the bulk's HSE06 band edges through the electrostatic potential in that middle, with spin–orbit coupling in the valence edge. It and the interface energy are means of the cell's two interfaces. The interface energy is against the bulk semiconductor and the strained contact, whose strain energy is the learned potential's, at the chemical potentials given, which are in the middle of any range that is left free, and against the pure element for any added atoms. That with no reservoir has each cell at the potentials that favour it least, of those that the two crystals allow. A relaxation has settled once its forces are under 0.12 eV/Å and the next step promises under 0.03 eV, or once they are under 0.35 eV/Å and two steps have gained under 0.03 eV.", "check_against_measurements": {"summary": "This method failed its comparison with measurements on such contacts. Against 47 published barriers of cleanly laid contacts on III–V crystals, nearly all pure metals and two on an antimony-covered face, it was 0.30 eV off (root mean square), and 0.19 eV too low on average. The difference between two contacts on one crystal was 0.22 eV off, which is worse than the 0.17 eV of predicting none, though the difference between two semiconductors under one metal did beat that. These compounds, the ordered alloys and interface energies are unchecked. So these values are this method's, and aren't known to be a real contact's.", "properties": {}}, "notes": ["every interface is clean and at 0 K; the search lets the outer 3 to 4 Å of each crystal mix, which for a reactive metal can take up most or all of the contact, as that may be only 11 Å thick", "the search is short and can miss the lowest arrangement, and the barriers have no image lowering or band bending", "the k-mesh is shifted to leave out the zone's centre, so states at a band's very edge aren't sampled; a negative barrier means that the Fermi level lies in the band, and its size is rough", "VASP supplied the band edges' small steps from the k-mesh to the true extrema, and the spin–orbit shift"], "caution": "Some of these results are doubtful; see the notes after them.", "electron_barrier_eV": 0.61, "hole_barrier_eV": 1.64, "hse06_band_gap_eV": 2.26, "interface_energy_J_per_m2": 0.67, "interface_energy_with_no_reservoir_J_per_m2": 1.07, "values_are": "means over the cells", "cells_without_a_result": 0, "barrier_standard_error_eV": 0.18, "barrier_standard_error_is": "from these cells' scatter", "chemical_potentials_against_the_elements_eV": {"Al": -0.75, "P": -0.75, "Mg": -0.48, "Ir": -0.24}, "cells": [{"contact_face": "(10-10)", "contact_strains_percent": [6.0, -2.2], "area_angstrom2": 89.8, "formula": "Al47Ir43Mg25P48", "electron_barrier_eV": 0.79, "hole_barrier_eV": 1.46, "interface_energy_J_per_m2": 0.7, "rough_electron_barriers_at_the_semiconductors_upper_and_lower_faces_from_the_field_in_its_middle_eV": [0.74, 0.85], "k_mesh": [6, 2, 1], "largest_force_eV_per_angstrom": 0.084, "relaxation_settled": true, "thickest_mixed_layer_angstrom": 1.6, "contact_atoms": 68, "contact_atoms_over_3.6_angstrom_from_the_semiconductors": 37, "structure_from_the_learned_potential": {"lattice_angstrom": [[3.869, 3.869, 0.0], [-11.608, 11.608, 0.0], [0.166, -2.239, 33.464]], "species": ["Ir", "Ir", "Ir", "Ir", "Mg", "Mg", "Mg", "Mg", "Ir", "Ir", "Mg", "Mg", "Mg", "Mg", "Ir", "Ir", "Ir", "Ir", "Ir", "Ir", "P", "P", "P", "P", "P", "P", "Ir", "Mg", "Al", "Al", "Al", "Al", "Al", "Al", "P", "P", "P", "P", "P", "P", "Al", "Al", "Al", "Al", "Al", "Al", "P", "P", "P", "P", "P", "P", "Al", "Al", "Al", "Al", "Al", "Al", "P", "P", "P", "P", "P", "P", "Al", "Al", "Al", "Al", "Al", "Al", "P", "P", "P", "P", "P", "P", "Al", "Al", "Al", "Al", "Al", "Al", "P", "P", "P", "P", "P", "P", "Al", "Al", "Al", "Al", "Al", "Al", "P", "P", "P", "P", "P", "P", "Al", "Al", "Al", "Al", "Al", "Al", "P", "P", "P", "P", "P", "P", "Al", "Al", "Al", "Ir", "Al", "Al", "Ir", "Ir", "Ir", "Mg", "Mg", "Mg", "Mg", "Ir", "Ir", "Mg", "Mg", "Mg", "Mg", "Ir", "Ir", "Ir", "Ir", "Ir", "Ir", "Ir", "Ir", "Ir", "Ir", "Ir", "Ir", "Mg", "Mg", "Mg", "Mg", "Ir", "Ir", "Ir", "Ir", "Mg", "Mg", "Mg", "Mg", "Ir", "Ir", "Ir", "Ir", "Ir", "Ir", "Ir", "Ir"], "cartesian_positions_angstrom": [[-4.049, 6.25, -14.28], [-7.802, 14.136, -14.172], [-1.975, 8.347, -14.244], [-9.904, 12.055, -14.112], [-8.936, 9.313, -13.619], [-3.148, 3.48, -13.673], [-6.76, 7.216, -13.59], [-1.02, 1.398, -13.532], [-5.942, 10.134, -13.325], [-0.049, 4.458, -13.384], [-2.023, 6.2, -12.378], [-7.798, 11.98, -12.28], [1.695, 2.634, -12.188], [-3.993, 8.389, -12.137], [-4.97, 5.557, -11.907], [-10.866, 11.078, -11.72], [-1.27, 3.346, -11.373], [-4.919, 11.074, -11.167], [-6.913, 9.184, -11.143], [0.345, 5.613, -11.132], [-9.177, 9.544, -10.905], [-3.457, 4.035, -10.941], [-6.576, 6.878, -10.817], [-0.101, 1.408, -10.613], [-8.106, 13.529, -10.169], [-3.584, 6.205, -9.972], [-1.672, 7.408, -9.854], [-7.75, 11.165, -9.442], [-1.313, 4.994, -9.421], [-5.498, 9.608, -9.174], [1.82, 5.67, -9.119], [1.547, 1.972, -8.929], [-5.607, 5.925, -8.777], [-6.252, 13.541, -8.717], [-5.859, 11.524, -7.553], [-9.706, 11.655, -7.527], [1.846, 3.856, -7.549], [-5.713, 7.894, -7.505], [-1.892, 3.695, -7.573], [-1.893, 7.79, -7.522], [-3.836, 11.619, -6.177], [-7.755, 11.597, -6.108], [-3.833, 3.876, -6.195], [-3.803, 7.737, -6.152], [-0.087, 0.001, -6.154], [-0.035, 3.867, -6.147], [-7.738, 9.673, -4.788], [-7.738, 13.542, -4.788], [-3.869, 5.804, -4.788], [-3.869, 9.673, -4.788], [0.0, 1.935, -4.788], [0.0, 5.804, -4.788], [-1.935, 9.673, -3.42], [-5.804, 9.673, -3.42], [1.935, 5.804, -3.42], [-1.935, 5.804, -3.42], [-5.804, 13.542, -3.42], [-9.673, 13.542, -3.42], [-5.804, 7.738, -2.052], [-5.804, 11.608, -2.052], [-1.935, 3.869, -2.052], [-1.935, 7.738, -2.052], [-9.673, 11.608, -2.052], [1.935, 3.869, -2.052], [-3.869, 3.869, -0.684], [-3.869, 7.738, -0.684], [0.0, 0.0, -0.684], [0.0, 3.869, -0.684], [-7.738, 7.738, -0.684], [-7.738, 11.608, -0.684], [-3.869, 5.804, 0.684], [-3.869, 9.673, 0.684], [0.0, 1.935, 0.684], [0.0, 5.804, 0.684], [-7.738, 9.673, 0.684], [-7.738, 13.542, 0.684], [1.935, 5.804, 2.052], [-1.935, 5.804, 2.052], [-5.804, 13.542, 2.052], [1.935, 1.935, 2.052], [-5.804, 5.804, 2.052], [-5.804, 9.673, 2.052], [-1.935, 3.869, 3.42], [-1.935, 7.738, 3.42], [-9.673, 11.608, 3.42], [1.935, 3.869, 3.42], [-5.804, 7.738, 3.42], [-5.804, 11.608, 3.42], [0.0, 0.0, 4.788], [0.0, 3.869, 4.788], [-7.738, 7.738, 4.788], [-7.738, 11.608, 4.788], [-3.869, 3.869, 4.788], [-3.869, 7.738, 4.788], [-0.057, 1.932, 6.23], [-0.026, 5.796, 6.248], [-7.732, 9.665, 6.127], [-7.765, 13.557, 6.138], [-3.811, 5.801, 6.2], [-3.855, 9.67, 6.072], [-5.83, 5.856, 7.414], [-5.752, 9.716, 7.407], [1.933, 2.05, 7.531], [-5.823, 13.517, 7.465], [1.874, 5.75, 7.685], [-1.924, 5.836, 7.704], [-9.478, 11.646, 8.677], [-5.876, 7.801, 8.737], [-5.767, 11.557, 8.853], [-1.926, 7.973, 8.968], [1.854, 3.754, 9.183], [-1.675, 3.491, 9.419], [0.299, 0.697, 10.008], [-3.989, 7.019, 9.908], [-7.774, 8.789, 9.987], [-1.995, 5.675, 10.22], [-7.626, 11.789, 10.398], [-3.869, 4.036, 10.396], [-9.641, 10.32, 10.682], [0.098, 2.954, 10.782], [-5.855, 7.894, 11.2], [1.113, 5.402, 11.373], [-2.645, 8.986, 11.525], [-5.058, 10.67, 11.576], [2.912, 2.753, 11.573], [-0.972, 6.966, 12.399], [-6.732, 12.702, 12.488], [-9.788, 11.827, 12.887], [-3.846, 6.188, 12.793], [-1.688, 4.111, 12.74], [-7.711, 9.714, 12.857], [-0.75, 1.335, 13.175], [0.987, 3.126, 13.336], [-6.704, 7.037, 13.481], [-4.888, 8.786, 13.469], [-8.214, 14.194, 14.217], [-2.362, 8.443, 14.209], [0.577, 5.587, 14.137], [-5.312, 11.29, 14.258], [-1.855, 6.012, 14.838], [-7.78, 11.762, 14.904], [-3.756, 4.16, 14.774], [-9.651, 9.848, 14.932], [1.099, 1.109, 15.644], [-4.718, 6.887, 15.668], [-0.975, 3.223, 15.573], [-6.825, 8.99, 15.691], [2.076, 4.2, 15.575], [-3.848, 9.836, 15.73], [-2.841, 5.072, 16.926], [-8.681, 10.819, 17.025], [-1.96, 8.043, 17.024], [-7.788, 13.853, 17.076], [0.164, 5.961, 16.983], [-5.698, 11.728, 17.08], [1.096, 3.181, 17.712], [-4.77, 8.946, 17.858], [-0.94, 1.154, 17.773], [-6.775, 6.935, 17.83], [-10.087, 12.327, 18.531], [-4.303, 6.49, 18.519], [-1.389, 3.614, 18.434], [-7.22, 9.4, 18.552]]}, "structure_relaxed_in_r2scan": {"lattice_angstrom": [[3.869, 3.869, 0.0], [-11.608, 11.608, 0.0], [0.191, -2.224, 33.374]], "species": ["Ir", "Ir", "Ir", "Ir", "Mg", "Mg", "Mg", "Mg", "Ir", "Ir", "Mg", "Mg", "Mg", "Mg", "Ir", "Ir", "Ir", "Ir", "Ir", "Ir", "P", "P", "P", "P", "P", "P", "Ir", "Mg", "Al", "Al", "Al", "Al", "Al", "Al", "P", "P", "P", "P", "P", "P", "Al", "Al", "Al", "Al", "Al", "Al", "P", "P", "P", "P", "P", "P", "Al", "Al", "Al", "Al", "Al", "Al", "P", "P", "P", "P", "P", "P", "Al", "Al", "Al", "Al", "Al", "Al", "P", "P", "P", "P", "P", "P", "Al", "Al", "Al", "Al", "Al", "Al", "P", "P", "P", "P", "P", "P", "Al", "Al", "Al", "Al", "Al", "Al", "P", "P", "P", "P", "P", "P", "Al", "Al", "Al", "Al", "Al", "Al", "P", "P", "P", "P", "P", "P", "Al", "Al", "Al", "Ir", "Al", "Al", "Ir", "Ir", "Ir", "Mg", "Mg", "Mg", "Mg", "Ir", "Ir", "Mg", "Mg", "Mg", "Mg", "Ir", "Ir", "Ir", "Ir", "Ir", "Ir", "Ir", "Ir", "Ir", "Ir", "Ir", "Ir", "Mg", "Mg", "Mg", "Mg", "Ir", "Ir", "Ir", "Ir", "Mg", "Mg", "Mg", "Mg", "Ir", "Ir", "Ir", "Ir", "Ir", "Ir", "Ir", "Ir"], "cartesian_positions_angstrom": [[-4.053, 6.273, -14.292], [-7.845, 14.127, -14.157], [-1.978, 8.374, -14.224], [-9.956, 12.054, -14.078], [-9.024, 9.348, -13.638], [-3.173, 3.541, -13.714], [-6.753, 7.2, -13.637], [-1.006, 1.396, -13.503], [-5.978, 10.176, -13.314], [-0.118, 4.397, -13.334], [-2.058, 6.262, -12.328], [-7.892, 11.955, -12.277], [1.71, 2.653, -12.153], [-4.03, 8.409, -12.32], [-4.84, 5.546, -11.902], [-10.933, 11.054, -11.74], [-1.237, 3.269, -11.271], [-4.934, 10.908, -11.135], [-6.975, 9.018, -11.262], [0.326, 5.549, -11.147], [-9.186, 9.47, -10.948], [-3.451, 3.939, -11.076], [-6.568, 6.746, -10.842], [-0.06, 1.351, -10.566], [-8.062, 13.41, -10.143], [-3.688, 7.016, -10.09], [-1.425, 7.336, -9.754], [-7.305, 10.987, -9.509], [-1.318, 4.955, -9.387], [-5.172, 8.908, -9.58], [1.847, 5.639, -9.121], [1.604, 1.902, -8.904], [-5.417, 5.948, -8.8], [-6.2, 13.552, -8.712], [-5.846, 11.571, -7.526], [-9.702, 11.632, -7.501], [1.839, 3.827, -7.566], [-5.79, 7.879, -7.497], [-1.901, 3.647, -7.556], [-1.856, 7.85, -7.509], [-3.891, 11.622, -6.175], [-7.722, 11.608, -6.123], [-3.823, 3.87, -6.17], [-3.832, 7.755, -6.184], [-0.078, -0.01, -6.162], [-0.032, 3.86, -6.146], [-7.738, 9.673, -4.788], [-7.738, 13.542, -4.788], [-3.869, 5.804, -4.788], [-3.869, 9.673, -4.788], [0.0, 1.935, -4.788], [0.0, 5.804, -4.788], [-1.935, 9.673, -3.42], [-5.804, 9.673, -3.42], [1.935, 5.804, -3.42], [-1.935, 5.804, -3.42], [-5.804, 13.542, -3.42], [-9.673, 13.542, -3.42], [-5.804, 7.738, -2.052], [-5.804, 11.608, -2.052], [-1.935, 3.869, -2.052], [-1.935, 7.738, -2.052], [-9.673, 11.608, -2.052], [1.935, 3.869, -2.052], [-3.869, 3.869, -0.684], [-3.869, 7.738, -0.684], [0.0, 0.0, -0.684], [0.0, 3.869, -0.684], [-7.738, 7.738, -0.684], [-7.738, 11.608, -0.684], [-3.869, 5.804, 0.684], [-3.869, 9.673, 0.684], [0.0, 1.935, 0.684], [0.0, 5.804, 0.684], [-7.738, 9.673, 0.684], [-7.738, 13.542, 0.684], [1.935, 5.804, 2.052], [-1.935, 5.804, 2.052], [-5.804, 13.542, 2.052], [1.935, 1.935, 2.052], [-5.804, 5.804, 2.052], [-5.804, 9.673, 2.052], [-1.935, 3.869, 3.42], [-1.935, 7.738, 3.42], [-9.673, 11.608, 3.42], [1.935, 3.869, 3.42], [-5.804, 7.738, 3.42], [-5.804, 11.608, 3.42], [0.0, 0.0, 4.788], [0.0, 3.869, 4.788], [-7.738, 7.738, 4.788], [-7.738, 11.608, 4.788], [-3.869, 3.869, 4.788], [-3.869, 7.738, 4.788], [-0.048, 1.931, 6.206], [-0.027, 5.792, 6.257], [-7.725, 9.668, 6.129], [-7.766, 13.555, 6.135], [-3.781, 5.8, 6.202], [-3.851, 9.675, 6.063], [-5.814, 5.865, 7.386], [-5.74, 9.72, 7.412], [1.926, 2.042, 7.531], [-5.82, 13.513, 7.459], [1.893, 5.742, 7.673], [-1.908, 5.779, 7.767], [-9.478, 11.639, 8.663], [-5.866, 7.801, 8.723], [-5.749, 11.562, 8.868], [-1.938, 7.979, 8.929], [1.84, 3.752, 9.163], [-1.7, 3.468, 9.412], [0.257, 0.658, 9.941], [-3.953, 7.03, 9.873], [-7.72, 8.783, 9.95], [-2.006, 5.649, 10.315], [-7.635, 11.764, 10.384], [-3.894, 4.012, 10.362], [-9.619, 10.277, 10.643], [0.048, 2.855, 10.868], [-5.81, 7.888, 11.193], [1.085, 5.372, 11.269], [-2.648, 9.019, 11.471], [-5.102, 10.677, 11.522], [2.853, 2.745, 11.515], [-0.984, 6.957, 12.377], [-6.782, 12.715, 12.472], [-9.862, 11.823, 12.818], [-3.864, 6.188, 12.738], [-1.715, 4.084, 12.697], [-7.747, 9.724, 12.802], [-0.812, 1.323, 13.101], [0.955, 3.077, 13.334], [-6.722, 7.054, 13.449], [-4.91, 8.8, 13.446], [-8.24, 14.196, 14.141], [-2.367, 8.432, 14.123], [0.565, 5.605, 14.049], [-5.348, 11.307, 14.172], [-1.873, 6.013, 14.752], [-7.846, 11.74, 14.84], [-3.721, 4.192, 14.715], [-9.662, 9.876, 14.859], [1.076, 1.089, 15.601], [-4.72, 6.884, 15.593], [-0.986, 3.234, 15.546], [-6.848, 9.022, 15.619], [2.046, 4.201, 15.502], [-3.833, 9.855, 15.654], [-2.828, 5.086, 16.918], [-8.721, 10.825, 17.016], [-1.964, 8.045, 16.923], [-7.805, 13.872, 16.986], [0.151, 5.969, 16.874], [-5.724, 11.751, 16.966], [1.119, 3.212, 17.711], [-4.785, 8.996, 17.807], [-0.95, 1.168, 17.718], [-6.803, 6.96, 17.771], [-10.094, 12.366, 18.438], [-4.312, 6.547, 18.382], [-1.354, 3.634, 18.379], [-7.24, 9.411, 18.441]]}}, {"contact_face": "(0001)", "contact_strains_percent": [6.0, 2.0], "area_angstrom2": 74.9, "formula": "Al50Ir45Mg26P45", "electron_barrier_eV": 0.43, "hole_barrier_eV": 1.82, "interface_energy_J_per_m2": 0.64, "k_mesh": [6, 2, 1], "largest_force_eV_per_angstrom": 0.094, "relaxation_settled": true, "thickest_mixed_layer_angstrom": 0.4, "contact_atoms": 71, "contact_atoms_over_3.6_angstrom_from_the_semiconductors": 45, "structure_from_the_learned_potential": {"lattice_angstrom": [[3.869, 3.869, 0.0], [-11.608, 7.738, 0.0], [4.024, -0.124, 41.36]], "species": ["Mg", "Mg", "Mg", "Ir", "Ir", "Ir", "Ir", "Ir", "Ir", "Ir", "Ir", "Ir", "Mg", "Mg", "Mg", "Al", "Mg", "Al", "Al", "Al", "Al", "P", "P", "P", "P", "P", "Al", "Al", "Al", "Al", "Al", "P", "P", "P", "P", "P", "Al", "Al", "Al", "Al", "Al", "P", "P", "P", "P", "P", "Al", "Al", "Al", "Al", "Al", "P", "P", "P", "P", "P", "Al", "Al", "Al", "Al", "Al", "P", "P", "P", "P", "P", "Al", "Al", "Al", "Al", "Al", "P", "P", "P", "P", "P", "Al", "Al", "Al", "Al", "Al", "P", "P", "P", "P", "P", "Al", "Al", "Al", "Al", "Al", "P", "P", "P", "P", "P", "Al", "Al", "Al", "Al", "Al", "P", "P", "P", "P", "P", "Mg", "Al", "Al", "Al", "Al", "Al", "Mg", "Mg", "Mg", "Ir", "Ir", "Ir", "Ir", "Ir", "Ir", "Ir", "Ir", "Ir", "Mg", "Mg", "Mg", "Ir", "Ir", "Ir", "Mg", "Mg", "Mg", "Ir", "Ir", "Ir", "Ir", "Ir", "Ir", "Ir", "Ir", "Ir", "Mg", "Mg", "Mg", "Ir", "Ir", "Ir", "Mg", "Mg", "Mg", "Ir", "Ir", "Ir", "Ir", "Ir", "Ir", "Ir", "Ir", "Ir", "Mg", "Mg", "Mg", "Ir", "Ir", "Ir"], "cartesian_positions_angstrom": [[-9.075, 9.36, -15.519], [-2.726, 2.728, -15.466], [-3.9, 8.03, -15.438], [-8.365, 7.008, -14.043], [-3.319, 5.238, -14.015], [-0.196, 2.085, -13.954], [-11.012, 7.447, -13.972], [-6.26, 8.647, -13.982], [-5.914, 6.139, -13.877], [-0.921, 4.603, -13.847], [-1.569, 7.269, -13.844], [1.823, 4.036, -13.674], [-9.222, 9.299, -12.76], [-2.781, 2.679, -12.685], [-3.922, 7.961, -12.54], [-4.807, 4.922, -12.08], [-5.871, 10.163, -11.935], [0.226, 3.738, -11.841], [-7.109, 7.435, -11.899], [-1.876, 5.862, -11.868], [3.386, 4.102, -11.764], [-7.792, 9.66, -10.374], [0.019, 5.74, -10.325], [-7.713, 5.748, -10.325], [-3.823, 5.993, -10.271], [-0.009, 1.969, -10.25], [-5.802, 9.692, -8.899], [-9.668, 9.665, -8.876], [-1.947, 1.945, -8.865], [-5.802, 5.823, -8.887], [-1.89, 5.763, -8.858], [-5.79, 3.866, -7.551], [-5.81, 7.758, -7.54], [1.942, 3.867, -7.528], [-9.675, 7.74, -7.523], [-1.95, 3.856, -7.496], [-11.609, 7.74, -6.145], [-3.863, 7.742, -6.163], [-7.74, 7.738, -6.147], [0.008, 3.865, -6.147], [-3.885, 3.872, -6.136], [0.0, 1.935, -4.788], [-7.738, 5.804, -4.788], [-7.738, 9.673, -4.788], [0.0, 5.804, -4.788], [-3.869, 5.804, -4.788], [-5.804, 9.673, -3.42], [-1.935, 5.804, -3.42], [-5.804, 5.804, -3.42], [-9.673, 9.673, -3.42], [-1.935, 1.935, -3.42], [-9.673, 7.738, -2.052], [-5.804, 3.869, -2.052], [-5.804, 7.738, -2.052], [1.935, 3.869, -2.052], [-1.935, 3.869, -2.052], [-3.869, 7.738, -0.684], [0.0, 3.869, -0.684], [-3.869, 3.869, -0.684], [-7.738, 7.738, -0.684], [0.0, 0.0, -0.684], [-7.738, 5.804, 0.684], [0.0, 5.804, 0.684], [-3.869, 5.804, 0.684], [-7.738, 9.673, 0.684], [0.0, 1.935, 0.684], [-1.935, 5.804, 2.052], [-9.673, 9.673, 2.052], [-1.935, 1.935, 2.052], [-5.804, 5.804, 2.052], [-5.804, 9.673, 2.052], [-5.804, 3.869, 3.42], [1.935, 3.869, 3.42], [-1.935, 3.869, 3.42], [-5.804, 7.738, 3.42], [-9.673, 7.738, 3.42], [0.0, 3.869, 4.788], [-7.738, 7.738, 4.788], [0.0, 0.0, 4.788], [-3.869, 3.869, 4.788], [-3.869, 7.738, 4.788], [0.006, 5.799, 6.164], [-7.734, 9.673, 6.157], [-0.007, 1.933, 6.169], [-3.871, 5.804, 6.166], [-7.739, 5.807, 6.16], [-9.668, 9.667, 7.509], [-5.803, 9.684, 7.516], [-1.928, 5.791, 7.517], [-5.81, 5.817, 7.522], [-1.938, 1.922, 7.54], [-1.948, 7.735, 8.877], [1.956, 3.835, 8.911], [-5.816, 7.766, 8.9], [-9.673, 7.747, 8.912], [-1.935, 3.863, 8.922], [-3.904, 3.91, 10.24], [-3.87, 7.753, 10.239], [0.02, 3.817, 10.262], [-7.744, 7.76, 10.261], [-11.59, 7.741, 10.281], [0.202, 5.758, 11.597], [-7.715, 5.824, 11.637], [-3.949, 5.887, 11.676], [-0.04, 1.896, 11.746], [-7.755, 9.679, 11.792], [-3.765, 3.899, 13.143], [-5.577, 9.184, 13.136], [1.695, 2.52, 13.243], [-5.911, 6.003, 13.228], [-11.108, 7.622, 13.452], [-0.795, 4.935, 13.514], [-1.643, 1.912, 13.968], [-3.111, 6.863, 14.071], [-8.127, 8.053, 14.086], [-5.671, 7.608, 15.059], [0.33, 3.724, 15.294], [-2.359, 4.363, 15.3], [2.861, 3.439, 15.31], [-4.987, 4.912, 15.299], [-6.098, 10.247, 15.328], [1.232, 1.294, 15.365], [-7.573, 5.504, 15.302], [-0.361, 6.406, 15.442], [-1.628, 1.92, 16.849], [-8.022, 8.359, 16.862], [-3.01, 6.93, 16.847], [-11.117, 7.452, 17.368], [-6.015, 6.172, 17.272], [-0.798, 4.796, 17.362], [1.38, 2.744, 17.89], [-5.094, 9.149, 17.82], [-3.825, 4.019, 17.892], [-7.7, 9.744, 19.381], [-6.44, 4.573, 19.322], [-1.295, 3.265, 19.402], [-9.534, 7.934, 19.401], [-4.401, 6.617, 19.31], [0.764, 5.312, 19.374], [-7.101, 7.293, 19.344], [-1.949, 5.994, 19.364], [-0.653, 0.842, 19.403], [1.354, 2.715, 20.853], [-5.098, 9.178, 20.795], [-3.832, 3.986, 20.821], [-11.108, 7.454, 21.401], [-5.945, 6.15, 21.335], [-0.814, 4.84, 21.383], [-8.089, 8.31, 21.937], [-2.949, 7.006, 21.895], [-1.666, 1.83, 21.95], [0.334, 3.708, 23.395], [-6.104, 10.172, 23.392], [-4.818, 5.003, 23.338], [0.972, 1.269, 23.418], [-5.461, 7.738, 23.323], [-0.356, 6.414, 23.403], [2.794, 3.103, 23.429], [-7.519, 5.698, 23.352], [-2.399, 4.349, 23.36], [-8.109, 8.292, 24.914], [-2.9, 7.039, 24.857], [-1.652, 1.82, 24.91], [-11.062, 7.431, 25.471], [-5.932, 6.169, 25.366], [-0.882, 4.818, 25.407]]}, "structure_relaxed_in_r2scan": {"lattice_angstrom": [[3.869, 3.869, 0.0], [-11.608, 7.738, 0.0], [4.002, -0.11, 41.471]], "species": ["Mg", "Mg", "Mg", "Ir", "Ir", "Ir", "Ir", "Ir", "Ir", "Ir", "Ir", "Ir", "Mg", "Mg", "Mg", "Al", "Mg", "Al", "Al", "Al", "Al", "P", "P", "P", "P", "P", "Al", "Al", "Al", "Al", "Al", "P", "P", "P", "P", "P", "Al", "Al", "Al", "Al", "Al", "P", "P", "P", "P", "P", "Al", "Al", "Al", "Al", "Al", "P", "P", "P", "P", "P", "Al", "Al", "Al", "Al", "Al", "P", "P", "P", "P", "P", "Al", "Al", "Al", "Al", "Al", "P", "P", "P", "P", "P", "Al", "Al", "Al", "Al", "Al", "P", "P", "P", "P", "P", "Al", "Al", "Al", "Al", "Al", "P", "P", "P", "P", "P", "Al", "Al", "Al", "Al", "Al", "P", "P", "P", "P", "P", "Mg", "Al", "Al", "Al", "Al", "Al", "Mg", "Mg", "Mg", "Ir", "Ir", "Ir", "Ir", "Ir", "Ir", "Ir", "Ir", "Ir", "Mg", "Mg", "Mg", "Ir", "Ir", "Ir", "Mg", "Mg", "Mg", "Ir", "Ir", "Ir", "Ir", "Ir", "Ir", "Ir", "Ir", "Ir", "Mg", "Mg", "Mg", "Ir", "Ir", "Ir", "Mg", "Mg", "Mg", "Ir", "Ir", "Ir", "Ir", "Ir", "Ir", "Ir", "Ir", "Ir", "Mg", "Mg", "Mg", "Ir", "Ir", "Ir"], "cartesian_positions_angstrom": [[-9.05, 9.333, -15.605], [-2.708, 2.736, -15.529], [-3.899, 8.014, -15.49], [-8.315, 7.003, -14.051], [-3.297, 5.26, -13.998], [-0.2, 2.076, -13.942], [-11.014, 7.437, -13.975], [-6.274, 8.687, -13.995], [-5.884, 6.159, -13.891], [-0.854, 4.674, -13.887], [-1.551, 7.263, -13.867], [1.837, 4.023, -13.716], [-9.12, 9.308, -12.824], [-2.761, 2.676, -12.72], [-3.919, 7.952, -12.561], [-4.789, 4.916, -12.093], [-5.852, 10.189, -11.936], [0.239, 3.721, -11.866], [-7.057, 7.425, -11.912], [-1.88, 5.845, -11.893], [3.393, 4.132, -11.779], [-7.796, 9.662, -10.376], [0.038, 5.726, -10.345], [-7.709, 5.745, -10.335], [-3.831, 5.985, -10.262], [-0.009, 1.97, -10.232], [-5.805, 9.676, -8.921], [-9.665, 9.664, -8.889], [-1.948, 1.951, -8.879], [-5.804, 5.817, -8.902], [-1.881, 5.765, -8.888], [-5.791, 3.864, -7.553], [-5.816, 7.749, -7.538], [1.941, 3.869, -7.532], [-9.676, 7.726, -7.536], [-1.939, 3.865, -7.504], [-11.608, 7.74, -6.157], [-3.866, 7.738, -6.171], [-7.743, 7.738, -6.158], [0.01, 3.865, -6.153], [-3.879, 3.873, -6.15], [0.0, 1.935, -4.788], [-7.738, 5.804, -4.788], [-7.738, 9.673, -4.788], [0.0, 5.804, -4.788], [-3.869, 5.804, -4.788], [-5.804, 9.673, -3.42], [-1.935, 5.804, -3.42], [-5.804, 5.804, -3.42], [-9.673, 9.673, -3.42], [-1.935, 1.935, -3.42], [-9.673, 7.738, -2.052], [-5.804, 3.869, -2.052], [-5.804, 7.738, -2.052], [1.935, 3.869, -2.052], [-1.935, 3.869, -2.052], [-3.869, 7.738, -0.684], [0.0, 3.869, -0.684], [-3.869, 3.869, -0.684], [-7.738, 7.738, -0.684], [0.0, 0.0, -0.684], [-7.738, 5.804, 0.684], [0.0, 5.804, 0.684], [-3.869, 5.804, 0.684], [-7.738, 9.673, 0.684], [0.0, 1.935, 0.684], [-1.935, 5.804, 2.052], [-9.673, 9.673, 2.052], [-1.935, 1.935, 2.052], [-5.804, 5.804, 2.052], [-5.804, 9.673, 2.052], [-5.804, 3.869, 3.42], [1.935, 3.869, 3.42], [-1.935, 3.869, 3.42], [-5.804, 7.738, 3.42], [-9.673, 7.738, 3.42], [0.0, 3.869, 4.788], [-7.738, 7.738, 4.788], [0.0, 0.0, 4.788], [-3.869, 3.869, 4.788], [-3.869, 7.738, 4.788], [0.004, 5.798, 6.159], [-7.742, 9.673, 6.154], [-0.007, 1.932, 6.164], [-3.87, 5.804, 6.159], [-7.743, 5.808, 6.155], [-9.674, 9.662, 7.522], [-5.809, 9.686, 7.522], [-1.93, 5.788, 7.522], [-5.811, 5.822, 7.524], [-1.94, 1.916, 7.544], [-1.942, 7.738, 8.865], [1.95, 3.833, 8.907], [-5.818, 7.768, 8.894], [-9.684, 7.741, 8.917], [-1.941, 3.858, 8.91], [-3.904, 3.905, 10.242], [-3.866, 7.755, 10.233], [0.009, 3.809, 10.264], [-7.745, 7.768, 10.272], [-11.605, 7.742, 10.304], [0.197, 5.744, 11.579], [-7.697, 5.821, 11.613], [-3.951, 5.893, 11.661], [-0.032, 1.904, 11.751], [-7.744, 9.671, 11.784], [-3.778, 3.887, 13.13], [-5.542, 9.193, 13.141], [1.746, 2.524, 13.214], [-5.909, 6.016, 13.238], [-11.041, 7.642, 13.471], [-0.802, 4.911, 13.516], [-1.657, 1.886, 13.955], [-3.094, 6.87, 14.076], [-8.091, 8.117, 14.131], [-5.63, 7.612, 15.086], [0.362, 3.744, 15.316], [-2.371, 4.313, 15.291], [2.902, 3.42, 15.3], [-4.925, 4.938, 15.294], [-6.081, 10.234, 15.332], [1.252, 1.34, 15.369], [-7.557, 5.56, 15.307], [-0.414, 6.39, 15.416], [-1.627, 1.903, 16.881], [-8.027, 8.37, 16.928], [-2.991, 6.949, 16.899], [-11.072, 7.544, 17.338], [-5.984, 6.169, 17.25], [-0.853, 4.767, 17.328], [1.388, 2.763, 17.942], [-5.082, 9.157, 17.863], [-3.835, 4.013, 17.938], [-7.685, 9.787, 19.381], [-6.409, 4.614, 19.332], [-1.314, 3.288, 19.422], [-9.544, 7.957, 19.423], [-4.408, 6.647, 19.334], [0.725, 5.281, 19.382], [-7.074, 7.303, 19.357], [-1.93, 5.994, 19.387], [-0.652, 0.843, 19.41], [1.351, 2.723, 20.926], [-5.067, 9.231, 20.86], [-3.837, 3.98, 20.892], [-11.095, 7.484, 21.439], [-5.922, 6.188, 21.381], [-0.833, 4.818, 21.439], [-8.054, 8.341, 21.965], [-2.947, 7.008, 21.918], [-1.672, 1.821, 21.98], [0.331, 3.738, 23.489], [-6.107, 10.203, 23.473], [-4.833, 5.018, 23.417], [0.985, 1.259, 23.494], [-5.449, 7.734, 23.388], [-0.373, 6.394, 23.498], [2.824, 3.128, 23.507], [-7.482, 5.72, 23.433], [-2.379, 4.352, 23.455], [-8.112, 8.307, 24.963], [-2.877, 7.052, 24.892], [-1.648, 1.818, 24.953], [-11.084, 7.412, 25.59], [-5.856, 6.243, 25.492], [-0.908, 4.785, 25.546]]}}], "notes_on_the_results": {"notes": ["in 1 of its 2 cells the two crystals have mixed, so the interface isn't abrupt: the barrier there is that of the mixed layer found, and not of the contact's own crystal and face, and the interface energy includes the heat of that reaction, as far as this thin cell and short search let it go", "the search could add or remove atoms at the chemical potentials given, as if from a reservoir, and the interface energy includes what that gained; had the two crystals been their only source, with pure elements left over, the same cells would give 1.07 J/m², or less if those elements reacted in turn"]}, "run_times": ["structure search with the learned potential PET-MAD, 2 runs (163 to 166 atoms): 896 to 908 s each on 16 vCPUs (AMD EPYC).", "r²SCAN relaxation in our DFT code, 2 runs (163 to 166 atoms): 192 to 457 s each on 16 vCPUs (AMD EPYC).", "r²SCAN single point in our DFT code (163 atoms): 606 s on 16 vCPUs (AMD EPYC).", "r²SCAN single point in our DFT code (166 atoms): 158 s on 16 vCPUs (AMD EPYC)."]}